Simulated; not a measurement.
{"formula": "NiPdAuIn", "space_group": "Pmmm", "property": "relaxed structure and formation energy", "method": {"name": "r²SCAN", "program": "dft", "known_error": "On alloys and other crystals with few anions or none in our tests, it missed measured formation enthalpies by 0.05 eV per atom and volumes by 1.5% on average. Its competing phases and elements may have used any of our builds. Put on one zero, their energies agreed within 0.13 meV per atom in nine of ten, but about one magnetic run in fifty ended in another state."}, "notes": ["A learned potential took the relaxation's first steps, and DFT finished it. No distortion of lower symmetry was looked for, except any that an order of spins or orbitals brings, so the crystal may be unstable against one.", "The values with spin–orbit coupling rest on a further run, with no atom moved. All the others leave it out.", "The hull is built from a list of measured and predicted phases of these elements, in the same method. Most of those were relaxed by a learned potential and then loosely by DFT, which in a few left the potential's cell as it was.", "In our tests the cohesive energies of 22 transition metals missed by 0.4 eV per atom on average, and a compound carries its elements' errors in proportion.", "The states at the Fermi level are averaged over about 0.1 eV.", "Our list of phases has no other structure of this formula, so none was compared."], "structure": {"cell": {"a": 3.779, "b": 4.017, "c": 4.098}, "sites": [["Ni", "1a", 0, 0, 0], ["Pd", "1g", 0, 0.5, 0.5], ["Au", "1f", 0.5, 0.5, 0], ["In", "1d", 0.5, 0, 0.5]], "relaxed_in": "r²SCAN", "before_relaxation": {"source": "a calculated one from the Alexandria database", "space_group": "Pmmm", "cell": {"a": 3.82, "b": 4.067, "c": 4.158}, "sites": [["Ni", "1a", 0, 0, 0], ["Pd", "1g", 0, 0.5, 0.5], ["Au", "1f", 0.5, 0.5, 0], ["In", "1d", 0.5, 0, 0.5]]}}, "values": {"formation_energy_eV_per_atom": -0.258, "energy_above_hull_meV_per_atom": 51, "cohesive_energy_eV_per_atom": 3.9, "band_gap_eV": 0.0, "states_at_fermi_level_per_eV_per_atom": 0.21, "unenhanced_sommerfeld_coefficient_mJ_per_K2_per_mol_of_atoms": 0.49, "density_g_per_cm3": 12.73, "volume_Å3_per_atom": 15.56, "magnetic_order": "none", "formation_energy_with_spin_orbit_eV_per_atom": -0.268, "band_gap_with_spin_orbit_eV": 0.0, "states_at_fermi_level_with_spin_orbit_per_eV_per_atom": 0.22, "dimensions_of_bonding": 3, "is_polar": false, "nearest_neighbours_Å": {"Ni–Au": 2.76, "Pd–In": 2.76}, "neighbours": {"Ni": "4 Au at 2.76 Å, 4 In at 2.79 Å and 4 Pd at 2.87 Å [cuboctahedron]", "Pd": "4 In at 2.76 Å, 4 Au at 2.79 Å and 4 Ni at 2.87 Å [cuboctahedron]", "Au": "4 Ni at 2.76 Å, 4 Pd at 2.79 Å and 4 In at 2.87 Å [cuboctahedron]", "In": "4 Pd at 2.76 Å, 4 Ni at 2.79 Å and 4 Au at 2.87 Å [cuboctahedron]"}, "shortest_distances_of_other_pairs_Å": {"Ni–Ni": 3.78, "Pd–Pd": 3.78, "Au–Au": 3.78, "In–In": 3.78}, "lowest_mixture_of_other_formulas": [{"formula": "Pd2AuIn", "space_group": "P4/mmm", "share_of_atoms": 0.5, "formation_energy_eV_per_atom": -0.478, "structure_is_from": "OQMD"}, {"formula": "AuIn", "space_group": "Cmcm", "share_of_atoms": 0.25, "formation_energy_eV_per_atom": -0.28, "structure_is_from": "our own calculations"}, {"formula": "Ni", "share_of_atoms": 0.25}], "energy_above_that_mixture_meV_per_atom": 51}, "notes_on_the_results": {"notes": ["The formation energy is relative to ferromagnetic fcc Ni, fcc Pd (ferromagnetic in r²SCAN, unlike the real metal; the moments lower that metal by about 10 meV per Pd atom), fcc Au and tetragonal In.", "No lower state came from starting with parallel or opposed spins.", "Its electrons could fill whole bands, but these overlap the next by at least 0.95 eV."]}, "run_times": {"relaxation_and_ground_state": ["The learned potential PET-OMat, first guess at the structure, which DFT may not use (4 atoms): 9 s on 4 vCPUs (AMD EPYC).", "r²SCAN single point, 11 runs: from 7 s (4 atoms, 560 k-points, light settings) to 22 s (8 atoms, 288 k-points, spin-polarised, light settings) on 4 vCPUs (AMD EPYC), summing to 2.2 min.", "r²SCAN relaxation (4 atoms, 588 k-points, 6 steps): 16 s on 4 vCPUs (AMD EPYC).", "r²SCAN relaxation (4 atoms, 3,360 k-points, 5 steps): 18 s on 16 vCPUs (AMD EPYC).", "r²SCAN single point with band energies (4 atoms, 686 k-points, bands at 555 k-points): 21 s on 4 vCPUs (AMD EPYC).", "r²SCAN single point with density of states (4 atoms, 2,304 k-points): 22 s on 4 vCPUs (AMD EPYC).", "r²SCAN+SOC single point with density of states (4 atoms, 2,304 k-points): 23 s on 16 vCPUs (AMD EPYC).", "Together these used 24 vCPU-minutes."]}}